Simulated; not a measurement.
{"formula": "Hg2Te2Cl", "space_group": "P-1", "property": "Bader charges", "method": {"name": "r²SCAN+rVV10, with Bader's analysis of the density", "program": "our DFT code", "known_error": "In our tests on over 100 crystals, our DFT code's and VASP's mean charges of an element differed by 0.01 e in the median, and by about 0.3 e at most, in perchlorates, where our DFT code's match a calculation with all the electrons."}, "notes": ["Sites are numbered by element in the order of the structure's list, and are given only where an element's atoms differ by 0.05 e or more.", "A Bader charge is not an oxidation state: in a salt it's usually smaller, and in an alloy it also counts how the atoms share the space.", "Our own script averages the atoms' charges, and gives any maximum of the density on a bond between two like atoms of a non-metal or metalloid to those atoms.", "The values leave out spin–orbit coupling.", "The remaining notes are on the crystal's structure and ground state.", "Without spin–orbit coupling, a narrow gap in r²SCAN+rVV10 of a compound of Sb, Te, Hg or Tl can be too wide as well as too narrow."], "caution": "The crystal's structure or ground state is in some doubt; see the notes after the results.", "structure": {"cell": {"a": 6.766, "b": 6.708, "c": 8.391, "alpha": 96.34, "beta": 100.36, "gamma": 118.35}, "sites": [["Hg", "2i", 0.1662, 0.2852, 0.1459], ["Hg", "2i", 0.0969, 0.3148, 0.6765], ["Te", "2i", 0.1973, 0.8646, 0.1336], ["Te", "2i", 0.5137, 0.6539, 0.3981], ["Cl", "2i", 0.155, 0.7637, 0.6532]], "relaxed_in": "r²SCAN+rVV10", "starting_structure": "a calculated one from the Alexandria database"}, "values": {"mean_charges_e": {"Hg": 0.29, "Te": 0.03, "Cl": -0.63}, "charges_of_unlike_sites_e": {"Hg1": 0.24, "Hg2": 0.34, "Te1": -0.08, "Te2": 0.13}, "mean_basin_volumes_Å3": {"Hg": 28.3, "Te": 36.4, "Cl": 29.2}}, "ground_state": {"method": "r²SCAN+rVV10", "program": "our DFT code", "energy_above_hull_meV_per_atom": 62, "magnetic_order": "none"}, "notes_on_the_results": {"notes": ["The remaining notes are on the crystal's structure and ground state.", "The crystal's relaxation moved far from the starting structure.", "The crystal's strongest bonds, judged by their lengths, formed layers before its relaxation, and now form a three-dimensional network."]}, "run_times": {"this_property": ["Our DFT code, r²SCAN+rVV10 single point with Bader charges (10 atoms, 144 k-points): 29 s on 16 vCPUs (Intel Xeon)."]}}